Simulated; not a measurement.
{"formula": "Al2O3", "space_group": "R-3c", "property": "the elastic constants, and the bulk, shear and Young's moduli", "method": {"name": "small strains, starting from the crystal as relaxed in AM05", "program": "VASP 6.6.1", "run_in": "AM05", "as_run": ["VASP strained the relaxed crystal, in AM05."], "in_general": "The cell is strained slightly along each independent direction, its atoms are relaxed, and the elastic constants are read from the stresses, in the ground state's own method and magnetic order. The moduli are Hill's means for a dense polycrystal at 0 K. They say how a perfect crystal gives at first, and nothing of when it yields or breaks. Our DFT code, VASP or ABINIT gives the forces and stresses, and our own scripts fit the constants to them. Outside our DFT code they also relax the atoms, and they correct VASP's stress for its cutoff."}, "notes": ["VASP strained the relaxed crystal, in AM05."], "values": {"bulk_modulus_in_GPa": 241, "shear_modulus_in_GPa": 154, "Young's_modulus_in_GPa": 382}, "structure": {"cell": {"a": 4.776, "c": 13.027}, "sites": [["Al", "12c", 0, 0, 0.1481], ["O", "18e", 0.3059, 0, 0.25]], "relaxed_in": "AM05", "starting_structure": "a measured one from the Crystallography Open Database"}, "notes_on_the_results": {"notes": ["Elastic constants in GPa (atoms relaxed under strains of about 1%, x along a and y in the plane of a and b): C₁₁ = 467, C₁₂ = 154, C₁₃ = 115, C₃₃ = 466, C₄₄ = 142, C₁₄ = 18.1.", "A polycrystal, by Hill's mean: bulk modulus 241 GPa, shear modulus 154 GPa, Young's modulus 382 GPa, Poisson's ratio 0.24."]}, "run_times": {"this_calculation": ["The learned potential PET-OMat, finite-difference Hessian to precondition DFT's relaxation, 4 runs (10 atoms): 10 s each on 4 vCPUs (AMD EPYC), summing to 40 s.", "VASP, AM05 relaxation in a fixed cell for the elastic constants, 4 runs (10 atoms, 6×6×6 k-mesh, 2 steps): 41 to 73 s each on 16 vCPUs, summing to 3.7 min.", "Together these used 61 vCPU-minutes."]}}